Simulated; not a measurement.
{"formula": "NiPt2Se6", "space_group": "C2/m", "property": "lattice thermal conductivity", "of": {"temperature_K": 300}, "method": {"name": "the phonons' Boltzmann equation with three-phonon, four-phonon and isotope scattering but none by electrons, and wave-like tunnelling between branches, on forces from r²SCAN+rVV10", "program": "The DFT code, phono3py 4.13 and FourPhonon 1.3, with our own scripts for the force constants", "known_error": "In our test on six metals, against the lattice's part in published calculations that have the electrons' scattering, three came within 15% and three were about 2 to 4 times too high, and four carbides and nitrides that we checked for their high values were 4 to 9 times too high."}, "notes": ["Ni and Pt are ordered here on sites with like surroundings, over which a real sample may mix them at random. The conductivity is the ordered model's. Scattering by disorder is left out, so the disordered alloy's may be several times lower, above all where it mixes unlike masses.", "The conductivity is a mean over directions, for the perfect lattice as it is at 0 K, whether or not that survives to this temperature.", "The force constants were fitted to the forces in 158 randomly displaced supercells, without the long-range forces of Born charges, which need a gap.", "Across weak bonds the value is the least sure: in three layered crystals, other random supercells moved it by 11 to 24%, and the ratio of the best direction to the worst by up to 37%.", "The strongest bonds set the cubic forces' share, which says little of a loosely held atom.", "The carriers' medians are weighted by the heat that each mode carries, and that of the free path needn't be the product of the other two. These medians follow whichever modes still carry the heat, so more scattering can raise them.", "The carriers' speed along a direction is only its part that way, and the figures that name no direction are of the mean.", "Branches are counted from the lowest at each wavevector.", "The phonons' mesh has 1,190 wavevectors, and a listed mode's share of the heat is that of all its equivalent wavevectors together. The modes nearest Γ also stand for the longer waves that the mesh misses, so their shares, and those of the lowest frequencies, depend on the mesh.", "The grains' walls are taken to scatter every phonon. The values by axis within one grain include tunnelling.", "An element's sites are numbered in the order in which the structure lists them.", "The heat capacity and the diffusivity too are the vibrations' alone.", "The supercells' electrons are smeared by 0.2 eV, which weakens any anomaly that comes from the Fermi surface.", "Wavevectors q are in the reciprocal axes of the conventional cell.", "The values leave out spin–orbit coupling."], "caution": "The crystal's structure or ground state is in some doubt; see the notes after the results.", "values": {"conductivity_W_per_m_K": 27, "conductivity_by_axis_W_per_m_K": {"a": 2.3, "b": 46, "c": 24}, "principal_conductivities_W_per_m_K": [1.3, 34, 46], "isotopically_pure_conductivity_W_per_m_K": 28, "conductivity_in_100_nm_grains_W_per_m_K": 11, "conductivity_by_axis_within_one_100_nm_grain_W_per_m_K": {"a": 1.0, "b": 20, "c": 9.4}, "frequency_below_which_heat_is_carried_in_100_nm_grains_cm-1": {"50%": 67, "90%": 114}, "percent_of_heat_by_the_lowest_three_branches_in_100_nm_grains": 50, "lattice_thermal_diffusivity_mm2_per_s": 15, "isochoric_heat_capacity_MJ_per_m3_K": 1.8, "heat_carriers": {"median_free_path_nm": 130, "median_speed_km_per_s": 2.4, "median_lifetime_ps": 44, "percent_of_heat_capacity_that_carries_half_the_heat": 2.7}, "heat_carriers_along_the_best_direction": {"median_speed_km_per_s": 2.1, "median_lifetime_ps": 41, "percent_of_heat_capacity_that_carries_half_the_heat": 2.2}, "heat_carriers_along_the_worst_direction": {"median_speed_km_per_s": 0.9, "median_lifetime_ps": 58, "percent_of_heat_capacity_that_carries_half_the_heat": 0.28}, "frequency_below_which_heat_is_carried_cm-1": {"50%": 51, "90%": 100}, "percent_of_heat_by_frequency_cm-1": {"0 to 20": 11, "20 to 40": 25, "40 to 60": 25, "60 to 80": 18, "80 to 100": 12, "100 to 120": 6, "over 120": 4}, "percent_of_heat_by_branch": {"1": 13, "2": 23, "3": 28, "4": 12, "5": 9, "6": 6, "7 to 27": 9}, "modes_that_carry_the_most_heat": [{"branch": 3, "at": "q = (0, 0, 1/7)", "equivalent_wavevectors": 2, "frequency_cm-1": 22, "speed_km_per_s": 4.2, "lifetime_ps": 440, "percent_of_heat": 2.1}, {"branch": 3, "at": "q = (1/5, 0, 0)", "equivalent_wavevectors": 2, "frequency_cm-1": 16, "speed_km_per_s": 4.0, "lifetime_ps": 360, "percent_of_heat": 1.8}, {"branch": 3, "at": "q = (1/5, 1/17, −1/7)", "equivalent_wavevectors": 4, "frequency_cm-1": 24, "speed_km_per_s": 3.9, "lifetime_ps": 220, "percent_of_heat": 1.7}, {"branch": 3, "at": "q = (0, 1/17, 0)", "equivalent_wavevectors": 2, "frequency_cm-1": 22, "speed_km_per_s": 4.0, "lifetime_ps": 340, "percent_of_heat": 1.6}, {"branch": 3, "at": "q = (1/5, 1/17, 0)", "equivalent_wavevectors": 4, "frequency_cm-1": 27, "speed_km_per_s": 4.0, "lifetime_ps": 180, "percent_of_heat": 1.5}, {"branch": 3, "at": "q = (0, 1/17, 1/7)", "equivalent_wavevectors": 4, "frequency_cm-1": 31, "speed_km_per_s": 4.1, "lifetime_ps": 170, "percent_of_heat": 1.4}, {"branch": 2, "at": "q = (0, 1/17, 1/7)", "equivalent_wavevectors": 4, "frequency_cm-1": 18, "speed_km_per_s": 2.4, "lifetime_ps": 490, "percent_of_heat": 1.4}, {"branch": 2, "at": "q = (1/5, 0, −1/7)", "equivalent_wavevectors": 2, "frequency_cm-1": 8, "speed_km_per_s": 3.0, "lifetime_ps": 290, "percent_of_heat": 0.8}], "heat_capacity_weighted_anharmonic_linewidth_percent_of_frequency": 0.47, "cubic_forces_at_classical_thermal_displacements_percent_of_harmonic": 16, "four_phonon_percent_of_heat_carrying_phonons_scattering": 6, "tunnelling_percent_of_conductivity": 0}, "structure": {"cell": {"a": 11.581, "b": 3.628, "c": 10.14, "beta": 113.79}, "sites": [["Ni", "2a", 0, 0, 0], ["Pt", "4i", 0.3363, 0, 0.6705], ["Se", "4i", 0.0031, 0, 0.237], ["Se", "4i", 0.3259, 0, 0.4181], ["Se", "4i", 0.3514, 0, 0.923]], "relaxed_in": "r²SCAN+rVV10", "starting_structure": "a calculated one from the Alexandria database"}, "ground_state": {"method": "r²SCAN+rVV10", "program": "dft", "energy_above_hull_meV_per_atom": 30, "magnetic_order": "none"}, "notes_on_the_results": {"notes": ["The direction of the lowest principal value lies 10° from a.", "In r²SCAN+rVV10 the crystal has no gap, or one of under 0.1 eV. Heat that electrons carry, which is most of a good metal's, is left out, and so is their scattering of phonons. In our test, InAs, InSb and black phosphorus, whose calculated gaps are under 0.1 eV, came within 13% of their measured conductivities. Cu, TiC and θ-TaN came within 15% of the lattice's part in published calculations that have that scattering, but W was 4 times as high. Al was about 2 to 3.5 times as high as published even without it. TiN, HfN, TaC and NbC, which were checked for their high values, were 4 to 9 times as high as published lattice parts.", "The conductivity would be 9% higher without four-phonon scattering, and 17% lower in the relaxation-time approximation.", "Our own correction for the longest sound waves, which phono3py's mesh samples poorly, gives 7% of the conductivity.", "By the fitted force constants, the lowest optical mode at Γ is 61 cm⁻¹, moving the atoms mostly along a, with 55% of its kinetic energy on Pt and 45% on Se (21% on Se1 and 15% on Se2); and the lowest mode of the waves that double the cell, at q = (1, 0, 1/2), is 15 cm⁻¹, moving the atoms mostly along b, with 51% of its kinetic energy on Se (18% on Se2 and 17% on Se1) and 43% on Pt. Under 40 cm⁻¹ the fit can be off by tens of cm⁻¹, and can hide a weak instability. A mode can be low because its atoms are heavy, so these shares needn't show which atom is held most loosely.", "A separate calculation of its harmonic spectrum, by frozen waves, found no imaginary mode at its own wavevectors.", "The remaining notes are on the crystal's structure and ground state.", "The ground state's bands, in r²SCAN+rVV10, touch or overlap only slightly, and that functional can close a real gap.", "Spin–orbit coupling takes the ground state's density of states at the Fermi level from 0.11 to 0.14 per eV per atom."]}, "run_times": {"this_property": ["Drawing of randomly displaced supercells: 1 s on 4 vCPUs (Intel Xeon).", "r²SCAN+rVV10 single point, 162 runs: from 15 s (27 atoms, 3×3×3 k-mesh) to 83 s (45 atoms, 48 k-points) on 16 vCPUs, summing to 91 min.", "phono3py and FourPhonon, phonon Boltzmann transport with three-phonon scattering and randomly sampled four-phonon processes, after a fit of force constants to given forces (9 atoms, 1,190 three-phonon q-points): 6.1 min on 16 vCPUs (AMD EPYC).", "Together these used 26 vCPU-hours."]}}